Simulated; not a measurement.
{"material": "amorphous Si₅₁Al₃₄La₁₅ oxynitride with 39% N", "family": "silicate glasses and oxynitrides", "design": {"base": "Si", "second": "La", "second_percent": 15, "third": "Al", "third_percent": 34, "fourth": null, "fourth_percent": 0, "nitrogen": 39}, "nominal_atomic_percent": {"Al": 13.77, "La": 6.08, "N": 23.2, "O": 36.29, "Si": 20.66}, "method": "One cell of this glass, which learned potentials quenched from the melt and DFT then relaxed. One cell's values scatter about the glass's. Springs kept the hot anions from pairing. So fast a quench leaves more disorder than a real glass has, and the composition may really crystallise or unmix. VASP then calculated the cells in r²SCAN+rVV10 at one k-point, without spin. A cell counts as relaxed if no force is over 0.15 eV/Å. A learned potential proposes how the ions follow a strain or a field, and directions in which it slides are pinned. That can leave one cell's modulus a fifth too high. The moduli are Voigt's averages, an upper bound. Neighbours are counted within 1.32 times the cation's usual distance to its three nearest anions, and their means are over the cations. The mean bond length averages each kind of bond's median. The formation energy is from the elements' crystals and molecules, whose runs had their own cutoff and k-meshes, with no correction. The electrons' responses are plain r²SCAN's. The spectrum is of independent electrons on a finer mesh, with the empty bands raised by HSE06's shift. Tauc's line is fitted where α is 30,000 to 200,000 per cm, and no gap is given where it ends well below the cells' lowest transitions. The index is at 633 nm, from ε∞ in a finite field, with that spectrum's dispersion.", "check_against_measurements": {"summary": "Against measurements on dense films and bulk glasses of oxides and oxynitrides, this method's mean error, and its root-mean-square error in a change, were: density 1% low and 5% (45 cases); Young's modulus 18% low and 21% (29 cases); index 1% high and 3% (34 cases); dielectric constant κ 3% low and 37% (76 cases); Tauc gap 13% low and 23% (31 cases, and 1 with no value). Over amorphous materials of all sorts, they were 1% high and 2% for 50 bond lengths, and 1% high and 13% for 53 coordination numbers. No formation energy or thermal conductivity was compared.", "properties": {"density": {"bar": "met", "least_change_taken_as_resolved": "12%"}, "Young's modulus": {"bar": "missed, with an error in a change of 21% (23% among films), against a bar of 11% and 64% for predicting no change", "least_change_taken_as_resolved": "26%"}, "refractive index": {"bar": "missed, with an error in a change of 4.1% among films, against a bar of 3.5% and 19% for predicting no change", "least_change_taken_as_resolved": "7%"}, "dielectric constant κ": {"bar": "missed, with an error in a change of 37% (45% among films), against a bar of 15% and 90% for predicting no change", "least_change_taken_as_resolved": "45%"}, "Tauc gap": {"bar": "missed, with an error in a change of 23%, against a bar of 9% and 39% for predicting no change", "least_change_taken_as_resolved": "26%"}, "mean bond length": {"bar": "missed, with an error in a change of 2.7% among films, against a bar of 2% and 22% for predicting no change", "least_change_taken_as_resolved": "4%"}, "mean coordination number": {"bar": "missed, with an error in a change of 13% (15% among films), against a bar of 10% and 69% for predicting no change", "least_change_taken_as_resolved": "17%"}}}, "atoms_in_the_cell": {"Al": 13, "La": 6, "N": 23, "O": 36, "Si": 21}, "density_g_per_cm3": 3.511, "youngs_modulus_gpa": 106.674, "mean_coordination": 4.5, "mean_bond_length_angstrom": 1.942, "formation_energy_ev_per_atom": -2.357, "static_dielectric_constant": 9.715, "refractive_index": 1.833, "tauc_gap_ev": 5.413, "bulk_modulus_gpa": 89.133, "shear_modulus_gpa": 41.012, "electronic_dielectric_constant": 3.289, "hse06_gap_between_levels_at_gamma_ev": 4.403, "failures": [], "structure_from_the_learned_potential": {"cubic_cell_side_angstrom": 10.819, "positions_angstrom": {"Al": [[2.163, 5.538, 3.279], [8.776, 10.257, 3.652], [4.077, 9.651, 7.375], [7.946, 5.687, 3.967], [0.206, 2.88, 3.919], [1.773, 9.325, 9.687], [3.785, 9.607, 4.681], [7.309, 0.295, 9.225], [2.212, 4.067, 5.345], [0.441, 5.53, 8.463], [6.6, 6.794, 1.21], [1.869, 1.322, 5.513], [2.959, 6.707, 6.324]], "La": [[5.253, 2.185, 5.415], [5.476, 2.114, 0.889], [9.712, 9.813, 0.856], [9.755, 2.844, 10.293], [3.178, 8.149, 1.758], [3.39, 3.783, 8.537]], "N": [[8.13, 6.482, 2.377], [0.968, 1.26, 3.457], [5.157, 8.702, 8.608], [0.034, 3.78, 8.337], [9.656, 6.656, 8.452], [2.498, 1.642, 9.715], [10.412, 9.619, 3.132], [6.804, 8.307, 6.218], [0.225, 1.084, 7.954], [5.181, 8.663, 3.805], [2.181, 6.11, 7.853], [1.265, 5.64, 10.14], [1.133, 10.483, 5.522], [1.877, 3.727, 3.422], [9.14, 9.533, 7.458], [10.805, 9.274, 9.313], [6.199, 6.014, 4.242], [0.817, 2.902, 5.719], [2.354, 10.063, 8.083], [5.679, 8.448, 0.925], [6.745, 3.428, 6.961], [3.042, 8.527, 6.067], [1.468, 6.558, 2.035]], "O": [[7.493, 2.917, 1.643], [8.632, 4.916, 5.354], [7.978, 10.496, 5.142], [4.019, 5.672, 9.786], [9.107, 0.447, 9.673], [9.189, 2.492, 6.477], [4.887, 6.857, 6.383], [9.583, 3.456, 3.197], [2.476, 9.731, 3.414], [3.814, 6.079, 3.18], [10.22, 7.383, 0.632], [5.435, 0.131, 2.285], [4.988, 3.575, 3.287], [4.512, 10.636, 5.955], [6.81, 6.538, 8.331], [3.716, 3.913, 6.165], [7.887, 6.469, 10.682], [0.517, 8.137, 6.939], [8.045, 4.468, 9.142], [5.709, 0.08, 10.192], [2.024, 5.814, 5.077], [6.903, 0.033, 7.525], [7.661, 9.386, 2.538], [10.068, 5.02, 0.862], [7.54, 9.317, 9.929], [7.481, 2.762, 4.449], [2.745, 1.641, 7.062], [2.048, 10.206, 0.393], [8.718, 0.976, 2.803], [7.493, 2.088, 9.411], [2.899, 1.763, 1.53], [3.272, 1.585, 4.326], [5.645, 5.419, 1.555], [2.663, 7.926, 10.144], [0.318, 1.3, 0.576], [5.448, 3.409, 9.449]], "Si": [[10.121, 8.245, 8.047], [7.689, 9.812, 6.551], [0.918, 10.36, 3.795], [10.675, 2.653, 7.138], [2.656, 6.416, 9.491], [8.171, 6.087, 9.034], [8.044, 3.487, 5.892], [2.387, 2.122, 3.046], [1.902, 1.052, 0.347], [9.067, 6.298, 1.062], [5.919, 7.607, 7.541], [5.166, 5.17, 3.096], [6.844, 3.372, 8.633], [1.955, 0.941, 8.293], [0.59, 6.122, 0.737], [8.285, 2.501, 2.979], [5.925, 9.243, 10.156], [1.608, 9.29, 6.585], [6.038, 9.468, 2.43], [10.032, 10.62, 8.495], [5.827, 7.508, 4.964]]}}, "structure_relaxed_by_dft": {"cubic_cell_side_angstrom": 10.812, "positions_angstrom": {"Al": [[2.154, 5.541, 3.278], [8.782, 10.246, 3.642], [4.082, 9.654, 7.364], [7.962, 5.691, 3.976], [0.203, 2.88, 3.923], [1.78, 9.317, 9.685], [3.796, 9.605, 4.671], [7.298, 0.292, 9.22], [2.198, 4.072, 5.343], [0.445, 5.529, 8.454], [6.587, 6.787, 1.217], [1.87, 1.32, 5.5], [2.964, 6.7, 6.319]], "La": [[5.236, 2.179, 5.416], [5.473, 2.139, 0.902], [9.705, 9.812, 0.844], [9.74, 2.829, 10.273], [3.183, 8.138, 1.763], [3.383, 3.777, 8.526]], "N": [[8.121, 6.491, 2.379], [0.971, 1.263, 3.454], [5.147, 8.689, 8.597], [0.045, 3.78, 8.337], [9.648, 6.644, 8.447], [2.501, 1.64, 9.702], [10.414, 9.603, 3.115], [6.789, 8.305, 6.211], [0.224, 1.089, 7.947], [5.182, 8.656, 3.792], [2.191, 6.106, 7.854], [1.272, 5.638, 10.131], [1.119, 10.475, 5.515], [1.87, 3.729, 3.423], [9.124, 9.519, 7.46], [10.804, 9.267, 9.299], [6.201, 5.995, 4.232], [0.815, 2.896, 5.718], [2.348, 10.05, 8.071], [5.673, 8.445, 0.929], [6.721, 3.419, 6.966], [3.046, 8.527, 6.054], [1.466, 6.563, 2.031]], "O": [[7.503, 2.908, 1.637], [8.627, 4.922, 5.38], [7.992, 10.48, 5.134], [4.034, 5.67, 9.79], [9.101, 0.442, 9.669], [9.176, 2.489, 6.484], [4.878, 6.841, 6.373], [9.576, 3.475, 3.206], [2.482, 9.731, 3.411], [3.81, 6.067, 3.182], [10.215, 7.38, 0.626], [5.454, 0.149, 2.277], [4.978, 3.555, 3.268], [4.519, 10.641, 5.94], [6.803, 6.528, 8.322], [3.701, 3.917, 6.167], [7.878, 6.47, 10.675], [0.511, 8.126, 6.922], [8.028, 4.458, 9.146], [5.689, 0.083, 10.173], [2.013, 5.818, 5.072], [6.901, 0.048, 7.513], [7.665, 9.39, 2.523], [10.057, 5.012, 0.86], [7.528, 9.318, 9.931], [7.471, 2.767, 4.451], [2.746, 1.638, 7.053], [2.049, 10.205, 0.398], [8.737, 0.984, 2.819], [7.49, 2.08, 9.416], [2.897, 1.774, 1.521], [3.274, 1.584, 4.314], [5.641, 5.399, 1.542], [2.663, 7.919, 10.153], [0.318, 1.307, 0.585], [5.432, 3.385, 9.455]], "Si": [[10.112, 8.232, 8.039], [7.682, 9.803, 6.542], [0.919, 10.355, 3.789], [10.667, 2.655, 7.136], [2.666, 6.41, 9.488], [8.162, 6.08, 9.031], [8.026, 3.49, 5.905], [2.385, 2.13, 3.04], [1.904, 1.057, 0.341], [9.057, 6.297, 1.068], [5.91, 7.595, 7.532], [5.164, 5.159, 3.088], [6.832, 3.361, 8.637], [1.955, 0.938, 8.284], [0.594, 6.112, 0.734], [8.286, 2.504, 2.986], [5.908, 9.231, 10.148], [1.607, 9.279, 6.57], [6.039, 9.465, 2.425], [10.025, 10.613, 8.485], [5.824, 7.491, 4.953]]}}, "run_times": ["melt and quench on the learned potential PET-MAD-S 1.6 (with VASP's single points, to correct its pressure), 6 runs (96 to 101 atoms): 5,783 to 7,883 s each on 4 vCPUs (AMD EPYC).", "r²SCAN+rVV10 relaxation in VASP, 6 runs (96 to 101 atoms): 397 to 1,462 s each on 16 vCPUs (AMD EPYC).", "r²SCAN response to a field in VASP, 4 runs (96 to 101 atoms): 1,432 to 2,397 s each on 16 vCPUs (AMD EPYC).", "r²SCAN+rVV10 force constants in VASP, 4 runs (96 to 101 atoms): 665 to 2,652 s each on 16 vCPUs (AMD EPYC, Intel Xeon).", "r²SCAN+rVV10 elastic constants in VASP, 6 runs (96 to 101 atoms): 806 to 1,992 s each on 16 vCPUs (AMD EPYC, Intel Xeon).", "HSE06 levels in VASP, 4 runs (96 to 101 atoms): 169 to 284 s each on 16 vCPUs (AMD EPYC).", "r²SCAN optical spectrum in VASP, 4 runs (96 to 101 atoms): 572 to 1,097 s each on 16 vCPUs (AMD EPYC)."]}